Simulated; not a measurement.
{"formula": "Pd2Pt4Cu", "space_group": "C2/m", "property": "Bader charges", "method": {"name": "r²SCAN, with Bader's analysis of the density", "program": "our DFT code", "known_error": "In our tests on over 100 crystals, our DFT code's and VASP's mean charges of an element differed by 0.01 e in the median, and by about 0.3 e at most, in perchlorates, where our DFT code's match a calculation with all the electrons."}, "notes": ["Sites are numbered by element in the order of the structure's list, and are given only where an element's atoms differ by 0.05 e or more.", "A Bader charge is not an oxidation state: in a salt it's usually smaller, and in an alloy it also counts how the atoms share the space.", "Our own script averages the atoms' charges, and gives any maximum of the density on a bond between two like atoms of a non-metal or metalloid to those atoms.", "Electrons between the atoms, as in an electride, count as an atom's unless the density has a maximum there.", "The values leave out spin–orbit coupling."], "structure": {"cell": {"a": 8.693, "b": 3.897, "c": 6.137, "beta": 98.56}, "sites": [["Pd", "4i", 0.2864, 0, 0.864], ["Pt", "4i", 0.1439, 0, 0.4229], ["Pt", "4i", 0.4323, 0, 0.283], ["Cu", "2a", 0, 0, 0]], "relaxed_in": "r²SCAN", "starting_structure": "a calculated one from the Alexandria database"}, "values": {"mean_charges_e": {"Pd": 0.05, "Pt": -0.12, "Cu": 0.4}, "charges_of_unlike_sites_e": {"Pt1": -0.09, "Pt2": -0.16}, "mean_basin_volumes_Å3": {"Pd": 14.2, "Pt": 15.9, "Cu": 10.6}}, "ground_state": {"method": "r²SCAN", "program": "our DFT code", "energy_above_hull_meV_per_atom": 37, "magnetic_order": "none"}, "run_times": {"this_property": ["Our DFT code, r²SCAN single point with Bader charges (7 atoms, 864 k-points): 43 s on 4 vCPUs (AMD EPYC)."]}}